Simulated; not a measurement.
{"formula": "SrAu4Al8Si", "space_group": "I4/mmm", "property": "relaxed structure and formation energy", "method": {"name": "r²SCAN", "program": "our DFT code", "known_error": "On alloys and other crystals with few anions or none in our tests, it missed measured formation enthalpies by 0.05 eV per atom and volumes by 1.5% on average. Its competing phases and elements may have used any of our builds. Put on one zero, their energies agreed within 0.13 meV per atom in nine of ten, but about one magnetic run in fifty ended in another state."}, "notes": ["A learned potential took the relaxation's first steps, and DFT finished it. No distortion of lower symmetry was looked for, except any that an order of spins or orbitals brings, so the crystal may be unstable against one.", "The values with spin–orbit coupling rest on a further run, with no atom moved. All the others leave it out. In our tests on six compounds, our DFT code and VASP differed by 0.01 eV per atom on average in the coupling's effect on the formation energy.", "The hull is built from a list of measured and predicted phases of these elements, in the same method. Most of those were relaxed by a learned potential and then loosely by DFT, which in a few left the potential's cell as it was.", "In our tests the cohesive energies of 22 transition metals missed by 0.4 eV per atom on average, and a compound carries its elements' errors in proportion.", "The states at the Fermi level are averaged over about 0.1 eV.", "A label such as Au1 counts that element's sites, in the structure's order.", "The formation energy is relative to fcc Sr (ferromagnetic in r²SCAN, unlike the real metal; the moments lower that metal by about 8 meV per Sr atom), fcc Au, fcc Al and diamond Si.", "Our list of phases has no other structure of this formula, so none was compared."], "values": {"formation_energy_eV_per_atom": -0.539, "energy_above_hull_meV_per_atom": 0, "cohesive_energy_eV_per_atom": 4.03, "band_gap_eV": 0.0, "states_at_fermi_level_per_eV_per_atom": 0.22, "unenhanced_sommerfeld_coefficient_mJ_per_K2_per_mol_of_atoms": 0.52, "density_g_per_cm3": 7.05, "volume_Å3_per_atom": 18.83, "magnetic_order": "none", "formation_energy_with_spin_orbit_eV_per_atom": -0.577, "band_gap_with_spin_orbit_eV": 0.0, "states_at_fermi_level_with_spin_orbit_per_eV_per_atom": 0.23, "dimensions_of_bonding": 3, "is_polar": false, "nearest_neighbours_Å": {"Au–Si": 2.54, "Au–Al": 2.59, "Sr–Au": 3.28}, "neighbours": {"Sr": "4 Au at 3.28 Å, 4 Si at 3.28 Å and 8 Al at 3.49 Å", "Au1, Au2 and Au4": "8 Al at 2.59 to 2.61 Å [cube]", "Au3": "1 Si at 2.54 Å, 4 Al at 2.60 Å and 4 Sr at 3.28 Å", "Al1": "3 Au (2 at 2.59 and 1 at 2.60 Å), 1 Si at 2.60 Å, 5 Al (1 at 2.95, 2 at 3.02 and 2 at 3.03 Å) and 2 Sr at 3.49 Å", "Al2": "4 Au (1 at 2.60 and 3 at 2.61 Å) and 6 Al at 2.95 to 3.04 Å", "Si": "1 Au at 2.54 Å, 4 Al at 2.60 Å and 4 Sr at 3.28 Å"}, "lowest_mixture_of_other_formulas": [{"formula": "AuAl2", "space_group": "Fm-3m", "share_of_atoms": 0.643, "formation_energy_eV_per_atom": -0.483, "structure_is_from": "the Materials Project"}, {"formula": "SrAuAl2Si", "space_group": "I4mm", "share_of_atoms": 0.357, "formation_energy_eV_per_atom": -0.598, "structure_is_from": "our own calculations"}], "energy_above_that_mixture_meV_per_atom": -15}, "structure": {"cell": {"a": 6.052, "c": 28.787}, "sites": [["Sr", "4d", 0, 0.5, 0.25], ["Au", "2a", 0, 0, 0], ["Au", "2b", 0, 0, 0.5], ["Au", "4e", 0, 0, 0.206], ["Au", "8g", 0, 0.5, 0.1035], ["Al", "16m", 0.2496, 0.2496, 0.1544], ["Al", "16m", 0.2493, 0.2493, 0.4482], ["Si", "4e", 0, 0, 0.2942]], "relaxed_in": "r²SCAN", "before_relaxation": {"source": "a guess, made by putting other elements into another crystal's structure, and relaxing or resizing it with learned potentials", "space_group": "I4/mmm", "cell": {"a": 6.067, "c": 28.833}, "sites": [["Sr", "4d", 0, 0.5, 0.25], ["Au", "2a", 0, 0, 0], ["Au", "2b", 0, 0, 0.5], ["Au", "4e", 0, 0, 0.206], ["Au", "8g", 0, 0.5, 0.1043], ["Al", "16m", 0.2491, 0.2491, 0.1551], ["Al", "16m", 0.2496, 0.2496, 0.4483], ["Si", "4e", 0, 0, 0.294]]}}, "notes_on_the_results": {"notes": ["The relaxed crystal is itself among the listed phases, one built by analogy with a form of SmAu₄Al₈Si.", "No moments survive from a start with parallel spins."]}, "run_times": {"relaxation_and_ground_state": ["The learned potential PET-MAD, first guess at the structure, which DFT may not use (28 atoms): 10 s on 4 vCPUs (AMD EPYC).", "Our DFT code, r²SCAN single point, 2 runs (28 atoms): 30 s (25 k-points, spin-polarised) and 56 s (64 k-points, light settings) on 4 vCPUs (Intel Xeon).", "Our DFT code, r²SCAN single point, 2 runs (28 atoms): 10 s (64 k-points, spin-polarised, light settings) and 19 s (243 k-points) on 16 vCPUs.", "Our DFT code, r²SCAN relaxation, 2 runs (28 atoms, 5 steps): 10 s (72 k-points) and 25 s (243 k-points) on 16 vCPUs (AMD EPYC).", "Our DFT code, r²SCAN single point with band energies (28 atoms, 100 k-points, bands at 60 k-points): 16 s on 16 vCPUs (AMD EPYC).", "Our DFT code, r²SCAN single point with density of states (28 atoms, 49 k-points, 392-point k-mesh for the density of states): 30 s on 16 vCPUs (Intel Xeon).", "Our DFT code, r²SCAN+SOC single point with density of states (28 atoms, 49 k-points, 392-point k-mesh for the density of states): 35 s on 16 vCPUs (AMD EPYC).", "Together these used 45 vCPU-minutes."]}}